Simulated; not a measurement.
{"formula": "CaNiRuP2", "space_group": "I-4m2", "property": "relaxed structure and formation energy", "method": {"name": "r²SCAN", "program": "dft", "known_error": "On magnetic metals in our tests, it missed measured formation enthalpies by 0.08 eV per atom and volumes by 2% on average. Its competing phases and elements may have used any of our builds. Put on one zero, their energies agreed within 0.13 meV per atom in nine of ten, but about one magnetic run in fifty ended in another state."}, "notes": ["A learned potential took the relaxation's first steps, and DFT finished it. No distortion of lower symmetry was looked for, except any that an order of spins or orbitals brings, so the crystal may be unstable against one.", "The hull is built from a list of measured and predicted phases of these elements, in the same method. Most of those were relaxed by a learned potential and then loosely by DFT, which in a few left the potential's cell as it was.", "In our tests the cohesive energies of 22 transition metals missed by 0.4 eV per atom on average, and a compound carries its elements' errors in proportion.", "The states at the Fermi level are averaged over about 0.1 eV.", "Our list of phases has no other structure of this formula, so none was compared."], "caution": "Some of these results are doubtful; see the notes after them.", "values": {"formation_energy_eV_per_atom": -0.892, "energy_above_hull_meV_per_atom": 86, "cohesive_energy_eV_per_atom": 4.85, "band_gap_eV": 0.0, "states_at_fermi_level_per_eV_per_atom": 0.32, "unenhanced_sommerfeld_coefficient_mJ_per_K2_per_mol_of_atoms": 0.76, "density_g_per_cm3": 5.79, "volume_Å3_per_atom": 15.03, "magnetic_order": "antiferromagnetic", "kind_of_order_is_decided_in_this_method": true, "net_moment_μB_per_formula_unit": 0.0, "dimensions_of_bonding": 3, "is_polar": false, "nearest_neighbours_Å": {"Ni–P": 2.32, "Ru–P": 2.32, "Ca–P": 3.02}, "neighbours": {"Ca": "8 P at 3.02 Å [2 more P at 3.69 Å]", "Ni": "4 P at 2.32 Å and 4 Ru at 2.77 Å [NiP₄ tetrahedron, angles 107 to 115°]", "Ru": "4 P at 2.32 Å and 4 Ni at 2.77 Å [RuP₄ tetrahedron, angles 107 to 115°]", "P": "2 Ni at 2.32 Å, 2 Ru at 2.32 Å, 1 P at 2.42 Å and 4 Ca at 3.02 Å"}, "shortest_distances_of_other_pairs_Å": {"Ca–Ni": 3.14, "Ca–Ru": 3.14, "Ca–Ca": 3.91, "Ni–Ni": 3.91, "Ru–Ru": 3.91}, "lowest_mixture_of_other_formulas": [{"formula": "CaNi2P2", "space_group": "I4/mmm", "share_of_atoms": 0.5, "formation_energy_eV_per_atom": -0.927, "structure_is_from": "the Materials Project"}, {"formula": "CaRu2P2", "space_group": "I4/mmm", "share_of_atoms": 0.5, "formation_energy_eV_per_atom": -1.028, "structure_is_from": "the Materials Project"}], "energy_above_that_mixture_meV_per_atom": 86}, "structure": {"cell": {"a": 3.914, "c": 9.806}, "sites": [["Ca", "2a", 0, 0, 0], ["Ni", "2c", 0, 0.5, 0.25], ["Ru", "2d", 0, 0.5, 0.75], ["P", "4e", 0, 0, 0.3764]], "relaxed_in": "r²SCAN", "before_relaxation": {"source": "a calculated one from the Open Quantum Materials Database", "space_group": "I-4m2", "cell": {"a": 3.946, "c": 9.766}, "sites": [["Ca", "2a", 0, 0, 0], ["Ni", "2c", 0, 0.5, 0.25], ["Ru", "2d", 0, 0.5, 0.75], ["P", "4e", 0, 0, 0.3786]]}}, "notes_on_the_results": {"notes": ["Through its 8 P, Ca shares faces with 4 Ca, edges with 4 Ca, 4 Ni and 4 Ru, and corners with 8 Ni and 8 Ru. Through its 4 P, Ni shares edges with 4 Ca and 4 Ru, and corners with 8 Ca and 4 Ni (Ni–P–Ni 115°). Through its 4 P, Ru shares edges with 4 Ca and 4 Ni, and corners with 8 Ca and 4 Ru (Ru–P–Ru 115°).", "The formation energy is relative to fcc Ca, ferromagnetic fcc Ni, hcp Ru and black P (measured enthalpies usually start from red P or else from white P, which lies higher).", "DFT often gives a metal weak moments that the real one lacks, so this one's may not be real."]}, "run_times": {"relaxation_and_ground_state": ["The learned potential PET-OMat, first guess at the structure, which DFT may not use (5 atoms): 9 s on 4 vCPUs (AMD EPYC).", "r²SCAN single point, 11 runs: from 7 s (5 atoms, 512 k-points, light settings) to 29 s (5 atoms, 1,200 k-points, spin-polarised) on 4 vCPUs (AMD EPYC), summing to 3.3 min.", "r²SCAN single point, 3 runs (10 atoms, spin-polarised): from 11 s (288 k-points, light settings) to 11 s (600 k-points) on 16 vCPUs (AMD EPYC), summing to 33 s.", "r²SCAN relaxation (5 atoms, 512 k-points, spin-polarised, 5 steps): 24 s on 4 vCPUs (AMD EPYC).", "r²SCAN single point with band energies (10 atoms, 600 k-points, bands at 156 k-points, spin-polarised): 30 s on 16 vCPUs (AMD EPYC).", "Together these used 32 vCPU-minutes."]}}